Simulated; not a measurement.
{"formula": "NaCeAuSe3", "space_group": "P2_1/m", "property": "relaxed structure and formation energy", "method": {"name": "r²SCAN+rVV10", "program": "dft", "known_error": "On compounds with a large volume per atom in our tests, it missed measured formation enthalpies by 0.06 eV per atom and volumes by 1.7% on average. Its competing phases and elements may have used any of our builds. Put on one zero, their energies agreed within 0.13 meV per atom in nine of ten, but about one magnetic run in fifty ended in another state."}, "notes": ["The values with spin–orbit coupling rest on a further run, with no atom moved and the spins started along c. All the others leave it out.", "The hull is built from a list of measured and predicted phases of these elements, in the same method. Most of those were relaxed by a learned potential and then loosely by DFT, which in a few left the potential's cell as it was.", "In our tests the cohesive energies of 22 transition metals missed by 0.4 eV per atom on average, and a compound carries its elements' errors in proportion.", "The states at the Fermi level are averaged over about 0.1 eV.", "A label such as Se1 counts that element's sites, in the structure's order.", "The formation energy is relative to bcc Na, fcc Ce, fcc Au and trigonal Se.", "Our list of phases has no other structure of this formula, so none was compared.", "r²SCAN leaves the 4f electron of trivalent Ce at the Fermi level, which can make an insulator a metal. A partly filled 4f shell has several states in r²SCAN, and a calculation can end in one that is up to 0.1 eV per atom above the lowest.", "r²SCAN+rVV10 can give a metal moments that are too large, or that the real one lacks, and can choose the wrong order.", "The moment on Ce is the spin alone, without the orbital moment, which opposes the spin and is usually larger."], "caution": "Some of these results are doubtful; see the notes after them.", "structure": {"cell": {"a": 8.25, "b": 4.12, "c": 9.295, "beta": 104.15}, "sites": [["Na", "2e", 0.1896, 0.25, 0.2051], ["Ce", "2e", 0.6848, 0.25, 0.1715], ["Au", "2e", 0.1138, 0.25, 0.531], ["Se", "2e", 0.0854, 0.25, 0.8453], ["Se", "2e", 0.5664, 0.25, 0.8484], ["Se", "2e", 0.7153, 0.25, 0.4873]], "relaxed_in": "r²SCAN+rVV10", "before_relaxation": {"source": "a calculated one from the Alexandria database", "space_group": "P2_1/m", "cell": {"a": 8.333, "b": 4.188, "c": 9.403, "beta": 103.79}, "sites": [["Na", "2e", 0.1928, 0.25, 0.2237], ["Ce", "2e", 0.6821, 0.25, 0.1712], ["Au", "2e", 0.1162, 0.25, 0.5546], ["Se", "2e", 0.0891, 0.25, 0.8458], ["Se", "2e", 0.5668, 0.25, 0.8509], ["Se", "2e", 0.7189, 0.25, 0.4824]]}}, "values": {"formation_energy_eV_per_atom": -1.259, "energy_above_hull_meV_per_atom": 69, "cohesive_energy_eV_per_atom": 4.16, "band_gap_eV": 0.0, "states_at_fermi_level_per_eV_per_atom": 0.48, "unenhanced_sommerfeld_coefficient_mJ_per_K2_per_mol_of_atoms": 1.13, "density_g_per_cm3": 6.47, "volume_Å3_per_atom": 25.53, "magnetic_order": "ferromagnetic", "kind_of_order_is_decided_in_this_method": false, "net_moment_μB_per_formula_unit": 0.26, "formation_energy_with_spin_orbit_eV_per_atom": -1.261, "band_gap_with_spin_orbit_eV": 0.0, "states_at_fermi_level_with_spin_orbit_per_eV_per_atom": 0.61, "dimensions_of_bonding": 3, "is_polar": false, "nearest_neighbours_Å": {"Au–Se": 2.53, "Ce–Se": 2.83, "Na–Se": 3.01}, "neighbours": {"Na": "7 Se at 3.01 to 3.45 Å and 1 Au at 3.24 Å", "Ce": "6 Se at 2.83 to 2.92 Å [CeSe₆ octahedron, angles 83 to 99°]", "Au": "4 Se (2 at 2.53, 1 at 2.99 and 1 at 3.21 Å), 2 Au at 2.75 Å and 1 Na at 3.24 Å [AuSe₄, with angles of 79, 104, 109 and 124°]", "Se1": "2 Ce at 2.83 Å, 1 Au at 2.99 Å and 3 Na (2 at 3.02 and 1 at 3.24 Å)", "Se2": "3 Ce (2 at 2.90 and 1 at 2.92 Å) and 2 Na at 3.01 Å", "Se3": "3 Au (2 at 2.53 and 1 at 3.21 Å, the nearest two 109° apart), 1 Ce at 2.88 Å and 2 Na at 3.45 Å"}, "shortest_distances_of_other_pairs_Å": {"Ce–Au": 3.52}, "lowest_mixture_of_other_formulas": [{"formula": "NaCeSe2", "space_group": "R-3m", "share_of_atoms": 0.667, "formation_energy_eV_per_atom": -1.948, "structure_is_from": "the Materials Project"}, {"formula": "AuSe", "space_group": "C2/m", "share_of_atoms": 0.333, "formation_energy_eV_per_atom": -0.088, "structure_is_from": "the Materials Project"}], "energy_above_that_mixture_meV_per_atom": 69}, "notes_on_the_results": {"notes": ["DFT reaches this structure both by itself and after a learned potential has taken the relaxation's first steps. No distortion of lower symmetry was looked for, except any that an order of spins or orbitals brings, so the crystal may be unstable against one.", "Through its 7 Se, Na shares faces with 2 Na, edges with 2 Na, 4 Ce and 3 Au, and corners with 6 Ce and 3 Au. Through its 6 Se, Ce shares edges with 4 Na, 4 Ce and 2 Au, and corners with 6 Na and 1 Au. Through its 4 Se, Au shares edges with 3 Na, 2 Ce and 2 Au, and corners with 3 Na, 1 Ce and 2 Au (Au–Se–Au 109°).", "The magnetic order is undecided, since the runs disagree on how the lowest states rank.", "In its magnetic order, a distortion shifts atoms by up to 0.04 Å, which is averaged out in the structure that is given. Before that averaging, half of Ce has 6 Se at 2.85 to 2.94 Å and half has 6 Se at 2.81 to 2.91 Å."]}, "run_times": {"relaxation_and_ground_state": ["The learned potential PET-MAD, first guess at the structure, which DFT may not use (12 atoms): 11 s on 4 vCPUs (AMD EPYC).", "r²SCAN+rVV10 single point, 2 runs (12 atoms, 36 k-points, spin-polarised): 27 to 31 s each on 4 vCPUs (Intel Xeon).", "r²SCAN+rVV10 single point, 14 runs: from 9 s (12 atoms, 150 k-points, light settings) to 3.6 min (24 atoms, 150 k-points, spin-polarised) on 16 vCPUs (Intel Xeon), summing to 11 min.", "r²SCAN+rVV10 relaxation, 3 runs (spin-polarised): from 35 s (12 atoms, 48 k-points, 6 steps) to 9.2 min (24 atoms, 72 k-points, 11 steps) on 16 vCPUs (Intel Xeon), summing to 11 min.", "r²SCAN+rVV10 single point (24 atoms, 80 k-points, spin-polarised, light settings): 4.3 min on 16 vCPUs (Intel Xeon).", "r²SCAN+rVV10 single point with band energies (24 atoms, 150 k-points, bands at 202 k-points, spin-polarised): 12 min on 16 vCPUs (Intel Xeon).", "r²SCAN+rVV10 single point with density of states (24 atoms, 36 k-points, 288-point k-mesh for the density of states, spin-polarised): 2.3 min on 16 vCPUs (Intel Xeon).", "r²SCAN+rVV10+SOC single point with density of states (24 atoms, 36 k-points, 288-point k-mesh for the density of states): 6.4 min on 16 vCPUs (Intel Xeon).", "Together these used 13 vCPU-hours."]}}